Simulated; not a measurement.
{"formula": "ZnBe3Se4", "space_group": "P-43m", "property": "point defect", "of": {"defect": "Fe on Zn's site"}, "method": {"name": "r²SCAN supercell at one k-point, searched from several starting structures in PBEsol, corrected for its size, and set against HSE06's band edges", "program": "VASP 6.6.1, with our DFT code for the band edges and the permittivity, and pydefect 0.10.1 for the correction", "known_error": "Twenty-nine levels of Ti to Cu, nearly all in tetrahedral semiconductors, were 0.2 eV from measured ones on average, but both in gaps of over 3.5 eV were 0.8 too high; formation energies were 0.5 eV off for Schottky and Frenkel pairs, nearly all in halides, and a like calculation of neutral oxygen vacancies was 0.8 eV off."}, "notes": ["The remaining notes are on the crystal's structure and ground state.", "The gap in r²SCAN is typically 20 to 30% too narrow, by our tests."], "caution": "Some of these results are doubtful; see the notes after them.", "values": {"host_band_gap_eV": 3.56, "stable_charges": [1, 0, -1], "further_charges_may_be_stable": true, "transition_levels": [{"charges": "+1/0", "above_valence_band_eV": 0.83, "below_conduction_band_eV": 2.73}, {"charges": "0/-1", "above_valence_band_eV": 2.59, "below_conduction_band_eV": 0.97}], "formation_energy_with_fermi_level_at_valence_band_top_eV": {"+1": -0.38, "0": 0.45, "-1": 3.04, "-2": 7.4}, "formation_energy_with_fermi_level_in_mid_gap_eV": 0.45, "growth_for_these_energies": {"favours_the_defect": "most", "chemical_potentials_from_elements_at_0_K_eV": {"Fe": 0.0, "Zn": -0.88}, "in_equilibrium_with": ["the phases into which the crystal would decompose, in its place", "solid ZnSe from the Materials Project", "solid FeSe from the Materials Project"]}, "unpaired_electrons": {"+1": 5, "0": 4, "-1": 3}, "capture_of_a_carrier": {"charge_before": -1, "captures": "hole", "zero_phonon_line_eV": 2.59, "relaxation_energy_eV": 0.15, "mean_phonon_energy_meV": null, "huang_rhys_factor": null, "classical_barrier_to_nonradiative_capture_eV": null, "emission_peak_if_radiative_eV": 2.44, "emission_width_at_300_K_eV": 0.21}}, "structure": {"cell": {"a": 5.293}, "sites": [["Zn", "1a", 0, 0, 0], ["Be", "3c", 0, 0.5, 0.5], ["Se", "4e", 0.2618, 0.2618, 0.2618]], "relaxed_in": "r²SCAN", "starting_structure": "a calculated one, made by putting other elements into a structure from the Materials Project or the Crystallography Open Database and relaxing it with the learned potential PET-OMat"}, "ground_state": {"method": "r²SCAN", "program": "our DFT code", "energy_above_hull_meV_per_atom": 25, "magnetic_order": "none"}, "notes_on_the_results": {"notes": ["Charges from +2 to −2 were calculated, in a supercell of 64 atoms whose images lie 10.6 Å apart. There, at one mean-value k-point, away from Γ, VASP relaxed 25 defect structures with PBEsol, and then, with r²SCAN, the best at each charge that the defect held. A relaxation stops, often at its first step in the second functional, once it is predicted to gain under 4 meV more in the first or 8 meV in the second, and that gain is counted. One that runs out of steps may have up to 50 meV left. The size correction (after Kumagai and Oba) uses a static permittivity of 8.1.", "Aligned by the mean electrostatic potential, HSE06's valence-band top lies 0.34 eV below r²SCAN's, and its conduction-band bottom 0.06 eV above r²SCAN's, whose gap is 3.17 eV with the supercell's settings. Unless it is said below, a deep level stays put while those edges move, so its depth changes by that edge's shift.", "At a charge of 0, with four unpaired electrons and 93% of the atoms' spin on one Fe, it has 4 Se at 2.43 Å, where Zn had 4 Se at 2.40 Å. At a charge of −1, with three unpaired electrons and 97% of the atoms' spin on one Fe, it has 4 Se at 2.41 Å, where Zn had 4 Se at 2.40 Å. At a charge of +1, with five unpaired electrons and 84% of the atoms' spin on one Fe, it has 4 Se at 2.40 Å, where Zn had 4 Se at 2.40 Å.", "These energies put the crystal 25 meV per atom above its competing phases of other formulas, which is within the functional's error, so it is taken as level with them, which narrows the chemical potentials' range or fixes them.", "At a charge of −1 the defect can capture a hole from the valence-band top, which frees 2.59 eV. The atoms then move, by 0.7 amu^½ Å in mass-weighted distance, and give 0.15 eV to phonons, so the emission peaks at 2.44 eV. Of that relaxation, 0.09 eV is the correction for the cell's size, mostly for the ions' polarisation beyond it. The motion and its forces are only those within the cell. They relax too little within the cell for the phonons' energy to be told from noise, but by a classical estimate the band is 0.21 eV wide at half its height at 300 K. As it came, that energy is 67 meV, for a Huang–Rhys factor of 2.3, which is only for information. The two states' parabolas cross 9.7 eV up, which is the classical barrier to capture without light. Any error in HSE06's gap passes into these energies. This isn't the light of a transition within Fe's own d or f shells, which wasn't calculated. With so little relaxation the barrier can't be told from noise either. In our tests in GaN, this method's emission peaks were 0.15 to 0.9 eV too low.", "Where Fe has a partly filled d or f shell, its levels are less sure, since r²SCAN misplaces such a shell. At a charge of +2 a state with four unpaired electrons lay lowest in PBEsol, but had some of its charge in a band. So the one that was kept, with no unpaired electrons, may be an excited state, and that charge more stable than it seems.", "With the Fermi level at the valence-band top, the formation energy is 1.01 eV at a charge of +2. By these runs that charge is never stable, and in a larger cell the defect may not keep it.", "With the Fermi level less than 0.38 eV above the valence-band top, or less than 0.52 eV below the conduction-band bottom, its energy is below zero, so it would form until it had pushed the Fermi level back.", "At a charge of −2, where it isn't stable, the last carriers may be the band's own, which only so small a cell holds near the defect. An electron that might trap itself beside it wasn't sought. Only the nearest neighbours are listed, so longer bonds may be left out. HSE06 often makes so wide a gap too narrow, by a few tenths of an eV or, in the widest, by over 2 eV, so levels may lie further from one edge or both than is given, and one just inside the true gap may be missed. The edges' error also passes into the formation energies of charged states, and of those with a shallow or localised carrier."]}, "run_times": {"this_property": ["Our DFT code, r²SCAN single point (8 atoms, 54 k-points): 6 s on 4 vCPUs (AMD EPYC).", "Our DFT code, HSE06 single point (8 atoms, 32 k-points): 10 s on 16 vCPUs (AMD EPYC).", "Our DFT code, r²SCAN single point with band energies (8 atoms, 128 k-points, bands at 4 k-points): 9 s on 4 vCPUs (AMD EPYC).", "Our DFT code, r²SCAN DFPT Γ-point phonons, permittivity and Born charges with their ground state (8 atoms, 54 k-points, further k-points of its own for the field's response): 44 s on 4 vCPUs (AMD EPYC).", "pydefect, finite-size charge corrections, 27 runs: 3 s each on 4 vCPUs (AMD EPYC), summing to 81 s.", "Its runs, timed or not, include those on the perfect crystal, and any on an element, but not those behind its hull of competing phases."]}}